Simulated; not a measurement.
{"formula": "Ca5MgZn2", "space_group": "I4/mcm", "property": "surface energy and work function", "of": {"face": "(1 0 1)", "terminations": ["Ca, with Ca at 0.19 Å and Zn at 0.84 Å beneath it as cut", "Ca, with Zn at 0.65 Å beneath it as cut"]}, "method": {"name": "r²SCAN on a slab", "program": "dft", "known_error": "In our r²SCAN tests, work functions were 0.2 eV too low on average and up to 0.7 (37 faces of 16 crystals), and five elements' mean surface energies within 21% of measurement; compounds' are untested."}, "notes": ["The surface stress is rough: in our test on one face of a metal, it went from 0.8 to 1.9 N/m with the mesh and the thickness.", "The cut parts a slightly buckled plane of atoms, and a face that ends in the whole plane can have very different values.", "The cut breaks 11.4 Ca–Ca (3.71 to 3.86 Å), 8.6 Ca–Zn (3.16 to 3.28 Å), 7.1 Ca–Mg (3.47 to 3.77 Å) and 1.4 Zn–Zn (2.70 Å) bonds per nm², for the two new faces together.", "The slab's two sides differ, so its energy and stress are their means, and any pair of numbers is in the order of the terminations.", "The slab is bare and stoichiometric. A learned potential (PET-OMat) chose its cut and starting positions, from which r²SCAN relaxed it, with its middle held. A reconstruction may have been missed, and no other thickness was tried."], "values": {"mean_surface_energy_J_per_m2": 0.69, "work_function_eV": [2.68, 2.78], "mean_tensile_surface_stress_averaged_over_directions_N_per_m": 0.2, "outer_atoms_move_out_from_slab_middle_A": [{"Ca": -0.17}, {"Ca": -0.22}]}, "structure": {"cell": {"a": 8.185, "c": 15.062}, "sites": [["Ca", "4c", 0, 0, 0], ["Ca", "16l", 0.1667, 0.6667, 0.1401], ["Mg", "4a", 0, 0, 0.25], ["Zn", "8h", 0.3833, 0.8833, 0]], "relaxed_in": "r²SCAN", "starting_structure": "a calculated one from the Alexandria database", "slab": {"atoms": 32, "thickness_A": 14.4, "surface_cell": {"a": 8.18, "b": 9.5, "gamma": 115.5}}}, "ground_state": {"method": "r²SCAN", "program": "dft", "energy_above_hull_meV_per_atom": 5, "magnetic_order": "none"}, "notes_on_the_results": {"notes": ["Another cut of this face gives 0.69 J/m²."]}, "run_times": {"this_property": ["The learned potential PET-OMat, first guess at the structure, which DFT may not use (16 atoms): 7 s on 4 vCPUs (Intel Xeon).", "The learned potential PET-OMat, screening and relaxations of candidate slabs, 3 runs (at most 112 atoms): from 52 s (1 face) to 5.4 min (13 faces) on 16 vCPUs (AMD EPYC), summing to 7.4 min.", "r²SCAN relaxation in a fixed cell, 7 runs (cell with vacuum): from 48 s (32 atoms, 25 k-points, 4 steps) to 5.7 min (64 atoms, 12 k-points, 4 steps) on 16 vCPUs (Intel Xeon), summing to 13 min.", "r²SCAN single point, 11 runs: from 38 s (32 atoms, 49 k-points, cell with vacuum) to 3.4 min (64 atoms, 24 k-points, cell with vacuum) on 16 vCPUs (Intel Xeon), summing to 16 min.", "Together these used 9.8 vCPU-hours.", "These runs were for 7 cuts of its faces together."]}}